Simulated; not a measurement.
{"formula": "CuMgGe2O6", "space_group": "C2/c", "property": "Bader charges", "method": {"name": "r²SCAN+U (U = 3 eV on Cu), with Bader's analysis of the density", "program": "our DFT code", "known_error": "In our tests on over 100 crystals, our DFT code's and VASP's mean charges of an element differed by 0.01 e in the median, and by about 0.3 e at most, in perchlorates, where our DFT code's match a calculation with all the electrons."}, "notes": ["Sites are numbered by element in the order of the structure's list, and are given only where an element's atoms differ by 0.05 e or more.", "A Bader charge is not an oxidation state: in a salt it's usually smaller, and in an alloy it also counts how the atoms share the space.", "Our own script averages the atoms' charges, and gives any maximum of the density on a bond between two like atoms of a non-metal or metalloid to those atoms.", "The remaining notes are on the crystal's structure and ground state.", "In our tests on ten oxides and oxychlorides of divalent Cu, the gap in r²SCAN with a U missed measured ones by 0.4 eV on average, and was from 1.0 too narrow to 0.4 too wide.", "r²SCAN+U can choose the wrong magnetic order, or give one to a crystal that really has none."], "values": {"mean_charges_e": {"Cu": 1.31, "Mg": 1.77, "Ge": 2.46, "O": -1.33}, "charges_of_unlike_sites_e": {"O1": -1.31, "O2": -1.39, "O3": -1.3}, "mean_basin_volumes_Å3": {"Cu": 9.4, "Mg": 4.6, "Ge": 7.7, "O": 13.4}}, "structure": {"cell": {"a": 9.739, "b": 9.028, "c": 5.152, "beta": 103.59}, "sites": [["Cu", "4e", 0, 0.2331, 0.25], ["Mg", "4e", 0, 0.5921, 0.25], ["Ge", "8f", 0.1991, 0.0931, 0.7721], ["O", "8f", 0.1151, 0.2464, 0.6077], ["O", "8f", 0.1175, 0.4131, 0.1338], ["O", "8f", 0.1392, 0.0669, 0.0722]], "relaxed_in": "r²SCAN+U (U = 3 eV on Cu)", "starting_structure": "a calculated one from the Alexandria database"}, "ground_state": {"method": "r²SCAN+U", "program": "our DFT code", "energy_above_hull_meV_per_atom": 19, "magnetic_order": "antiferromagnetic"}, "run_times": {"this_property": ["Our DFT code, r²SCAN+U single point with Bader charges (20 atoms, 180 k-points, spin-polarised): 54 s on 16 vCPUs (AMD EPYC)."]}}